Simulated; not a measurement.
{"formula": "KSO3Cl", "space_group": "P-3m1", "property": "effective masses", "method": {"name": "r²SCAN without spin–orbit coupling or phonons, as the bare bands' conductivity masses, averaged over each edge's carriers at 300 K", "program": "The DFT code and BoltzTraP2 26.3.1", "known_error": "We have no test on bands as narrow as its holes', whose masses depend strongly on the functional, and whose real carriers often hop as small polarons, while in our tests the electrons' masses of 12 semiconductors were 8% off HSE06's."}, "notes": ["A carrier's mass is the harmonic mean over directions.", "The distance to the next band is the least at one k-point, among the states within 0.1 eV of the edge.", "Values are capped at 50 mₑ. A heavier mass is only rough, and the interpolation's noise can make it far too light.", "The remaining notes are on the crystal's structure and ground state.", "The gap in r²SCAN is typically 20 to 30% too narrow, by our tests."], "caution": "The crystal's structure or ground state is in some doubt; see the notes after the results.", "values": {"electron_mass_mₑ": 1.2, "electron_masses_by_direction_mₑ": {"in the ab plane": 1.4, "along c": 0.87}, "electron_density_of_states_mass_mₑ": 1.2, "effective_density_of_conduction_states_at_300_K_per_cm3": 3.2e+19, "conduction_bottom_at": "Γ", "distance_to_the_next_conduction_band_eV": 0.64, "hole_mass_mₑ": 14, "hole_masses_by_direction_mₑ": {"in the ab plane": 9.9, "along c": "over 50"}, "hole_density_of_states_mass_mₑ": 16, "effective_density_of_valence_states_at_300_K_per_cm3": 1.6e+21, "valence_top_at": "Γ", "distance_to_the_next_valence_band_eV": 0.0}, "structure": {"cell": {"a": 5.941, "c": 7.918}, "sites": [["K", "1a", 0, 0, 0], ["K", "1b", 0, 0, 0.5], ["S", "2d", "1/3", "2/3", 0.2294], ["Cl", "2d", "1/3", "2/3", 0.9621], ["O", "6i", 0.1963, 0.8037, 0.2698]], "relaxed_in": "r²SCAN", "starting_structure": "a calculated one, made by putting other elements into a structure from the Materials Project or the Crystallography Open Database and relaxing it with the learned potential PET-OMat"}, "ground_state": {"method": "r²SCAN", "program": "dft", "energy_above_hull_meV_per_atom": 5, "magnetic_order": "none"}, "notes_on_the_results": {"notes": ["Holes, whose edge lies at Γ: 9.92 mₑ in the ab plane and 100 along c, with a harmonic mean of 14.2. Their density-of-states mass, with all bands and valleys, is 16.1 mₑ. At the edge's own wavevector, the next band lies 0.02 eV lower. Among the states within 0.1 eV of the edge, that vertical distance falls to zero.", "The remaining notes are on the crystal's structure and ground state.", "The crystal lies 5 meV per atom above another structure of this formula, one built by analogy with a form of KSO₃F, in space group Pnma."]}, "run_times": {"this_property": ["r²SCAN single point with band energies, 2 runs (12 atoms, 36 k-points): 9 s (bands at 38 k-points) and 11 s (bands at 46 k-points) on 4 vCPUs (Intel Xeon).", "r²SCAN single point with band energies, 3 runs (12 atoms, 36 k-points): from 11 s to 13 s (both of those: bands at 320 k-points) on 16 vCPUs (Intel Xeon), summing to 37 s.", "BoltzTraP2, band interpolation and Boltzmann transport (12 atoms, 5 bands, 243 irreducible k-points): 5 s on 4 vCPUs (AMD EPYC).", "Together these used 12 vCPU-minutes."]}}